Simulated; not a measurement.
{"property": "binding of a point defect to a dislocation", "host": "Ge", "host_structure": "diamond-cubic", "dislocation": "30° Shockley partial", "burgers_vector": "1/6⟨112⟩, 2.32 Å long", "line": "⟨110⟩", "glide_plane": "{111}", "form": "glide set, with its core atoms paired along the line", "defect": "interstitial Co", "series": ["Interstitials at the 30° Shockley partial in Ge, by defect", "Interstitial Co at the dislocations of Ge, by dislocation", "Interstitial Co at the 30° Shockley partial in diamond-cubic elements, by host"], "definition": "The defect's energy in the perfect crystal less that at its best place found at the core, each over the same cell without it, so that a positive value means attraction. The defect is defined by the atoms added and removed, and may take any shape. The main value has the Fermi level at the middle of each method's own gap, and on each side the charge that HSE06 makes stable there, among those found. The cores' own bands keep their filling.", "cell": "A periodic cell of 576 atoms, 16.1 Å long along the line, has two straight dislocations of opposite sign, joined by a ribbon of intrinsic stacking fault. Each lies 19 Å from the nearest other, and the cell was strained to cancel its mean stress, except along the line. One dislocation takes the defect.", "method": "Plane-wave PAW DFT in our DFT code, at 0 K, with no vibrations or spin–orbit coupling. Every run has a cutoff of 330 eV (the middle of its fade, and below the program's default for many elements), with our DFT code's larger frozen core for Ge, and Gaussian smearing of 0.01 eV. r²SCAN relaxed the structures, at its own lattice. The values in HSE06 and a dielectric-dependent r²SCAN hybrid (5.6% exact exchange, which is 1/ε∞ in r²SCAN) are single points on those. Each supercell's energy follows our DFT code's search for lower electronic states, magnetic ones included. The reference is a perfect supercell of 576 atoms with the same length along the line. Forces are under 0.02 eV/Å, at the k-point (¼, ¼, ¼). Charged cells have Kumagai and Oba's correction, with r²SCAN's static permittivity (a mean of 17.7), and the two cells are aligned by the potential at the atoms farthest from the cores. A charge counts only where our own test finds its carriers bound to the defect, and not spread through the cell or along a core. A carrier that only a hybrid's own relaxation would trap is missed.", "search": "At the core the learned potential PET-OMat made 96 relaxations, from unlike hollows and other places and from random leaps. At each charge of the main search another learned potential relaxed 76 starts. In 168 more in all, the interstitial had changed places with a near atom. DFT relaxed 23 structures: the lowest of those, and at other charges its own lowest, and some for their likeness to the crystal's best. The perfect crystal was searched likewise, with 15 in DFT.", "known_errors": "This kind of calculation missed its small check against measurements. In Si, r²SCAN binds neutral O 44% and neutral B 90% more strongly than measured, and neutral Au 53% more weakly, though measurements average over sites. A weaker check of sites, mostly against images of nitride alloys, passed with 9 of 10: in eight cases in GaN, AlN and diamond (four from one experiment) r²SCAN puts the solute on the observed side of the core, as its size alone would, and in GaN it picks the dislocation that gathers more Al, but not the one that gathers more Mg. Binding energies in other hosts, and the charge levels, are unchecked. In 15 repeats, a cell with 1.8 times the atoms changed r²SCAN's binding by 0.025 eV (3%) on average, and by up to 0.08 eV (20%) for a charged dopant in GaAs. In 5, a longer line changed it by 0.016 eV (1%) on average. In 29 random cases, two searches from different seeds, one twice as wide and neither with exchanges of atoms, gave main values within 0.05 eV in 25. For a vacancy and an interstitial in SiC they differed by 0.6 and 0.7 eV (19 and 66%). In 6 cases the energy at some charge differed by over 0.1 eV, so the other charges and the levels are less sure. On 67 bindings in 14 semiconductors, r²SCAN in VASP differed by 0.024 eV (2%) on average, and at most by 0.18 eV (43%), for Cu in InP. That leaves out five in which VASP ended in another spin state, and those in which it gave no value. In 58 tests of r²SCAN, PBEsol and RPBE on small cells, these settings gave forces within 0.5% of those at 600 eV with the default cores.", "doubts": ["Some of these results are doubtful; see the notes after them."], "charge": {"at_the_core": 1, "in_the_perfect_crystal": 1}, "binding_energy_eV": {"r²SCAN": 0.45, "HSE06": 0.23, "dielectric-dependent r²SCAN hybrid": 0.4}, "agreement": "All find attraction. They span 0.22 eV, or 61% of their mean size.", "by_charge": {"+3": {"r²SCAN at the core": "leaves holes in a band", "r²SCAN in the perfect crystal": "leaves holes in a band"}, "+2": {"r²SCAN at the core": "leaves holes in a band", "r²SCAN in the perfect crystal": "leaves holes in a band"}, "+1": {"r²SCAN at the core": "6 Ge at 2.38–2.62 Å, 2.0 μB", "r²SCAN in the perfect crystal": "10 Ge at 2.52–2.86 Å, 2.0 μB", "binding_eV": {"r²SCAN": 0.45, "HSE06": 0.23}}, "0": {"r²SCAN at the core": "6 Ge at 2.32–2.59 Å, 1.0 μB", "r²SCAN in the perfect crystal": "6 Ge at 2.42–2.43 Å, 1.0 μB", "binding_eV": {"r²SCAN": 0.71, "HSE06": 0.58}}, "−1": {"r²SCAN at the core": "5 Ge at 2.14–2.40 Å, 0.0 μB, but not stable while the clean core is neutral, so the core itself may hold these carriers", "r²SCAN in the perfect crystal": "6 Ge at 2.37–2.42 Å, 0.0 μB, and metastable, as freeing carriers to a band gains 0.47 eV"}, "−2": {"r²SCAN at the core": "leaves electrons in a band", "r²SCAN in the perfect crystal": "not calculated"}, "−3": {"r²SCAN at the core": "leaves electrons in a band", "r²SCAN in the perfect crystal": "not calculated"}}, "charge_levels": {"about": "Transitions between the charges that count, in eV above the perfect crystal's valence edge, so with no shallow, hydrogen-like ones. HSE06 has only the charges that r²SCAN makes stable, or nearly so, in or near its gap, at the core or in the crystal. The core's are given only within the window in which the clean core stays neutral, as judged by the clean array's bands and by opening a bond to trap two carriers.", "r²SCAN": {"crystal's_gap": 0.34, "in_the_perfect_crystal": "none found", "window": [0.09, 0.23], "at_the_core": {"+1/0": 0.13}, "binding_eV_with_the_Fermi_level_at_the_window's_ends": [0.45, 0.55]}, "HSE06": {"crystal's_gap": 0.77, "in_the_perfect_crystal": "none found", "window": [0.11, 0.61], "at_the_core": {"+1/0": 0.57}, "binding_eV_with_the_Fermi_level_at_the_window's_ends": [0.23, 0.26]}}, "by_place": {"about": "r²SCAN's binding at each unlike place that it relaxed, with the charge +1 there and in the perfect crystal. It leaves out 3 where the defect didn't hold that charge or the other dislocation changed, which may be lower.", "columns": ["x from the core's middle (Å)", "y", "the clean site's volume (% over the crystal's)", "nearest atoms", "binding (eV)"], "rows": [[0.0, -1.2, 3.9, "6 Ge at 2.38–2.62 Å", 0.45], [3.6, -1.4, 0.6, "7 Ge at 2.31–2.81 Å", 0.35], [-3.1, -1.6, 2.5, "9 Ge at 2.45–2.91 Å", 0.14], [1.2, 5.0, -2.3, "10 Ge at 2.47–2.89 Å", 0.11], [0.7, -4.2, 3.6, "9 Ge at 2.47–3.05 Å", 0.07], [0.1, 5.7, -1.8, "10 Ge at 2.50–2.93 Å", 0.06]]}, "structures_in_r²SCAN": {"about": "Of the main states. Atoms are given in Å from the guest, with z along the line, and at the core y normal to {111}. The crystal's nearest neighbours are 2.46 Å apart. An interstitial's clean site is the six nearest atoms of the clean cell. A Löwdin charge depends on its basis, and suits only a comparison of the two places.", "clean_core": {"period_ang": 8.03, "in_8.03_ang_of_line": {"rings_of_3_4_5_or_7_atoms": {"5": 3}, "atoms_without_their_four_usual_neighbours": {}}, "shortest_and_longest_bonds_ang": {"Ge–Ge": [2.41, 2.57]}, "least_and_greatest_bond_angle_deg": [90, 126]}, "at_the_core": {"ang_from_the_core's_middle": 1.3, "side": "away from the extra half-plane (stretched)", "clean_site's_Voronoi_volume_percent_over_the_crystal's": 3.9, "electron's_potential_energy_at_the_clean_site_over_the_far_atoms'_eV": -0.01, "nearest_atoms": "6 Ge at 2.38–2.62 Å", "host_atoms_that_moved_over_0.3_bonds": 0, "Lowdin_charge_e": 0.75, "moment_added_to_the_cell_muB": 2.0, "guest's_Hirshfeld_moment_muB": 1.65, "charge_correction_eV": 0.04, "atoms": ["Co 0.00 0.00 0.00", "Ge 0.19 2.31 -0.55", "Ge 1.96 -1.30 -0.43", "Ge -0.69 -2.11 -0.92", "Ge -2.01 1.21 0.59", "Ge -1.85 -1.33 1.11", "Ge 2.33 1.19 -0.08", "Ge -1.88 -1.25 -2.99", "Ge 0.04 2.23 -3.09", "Ge -0.54 -2.06 3.18", "Ge 3.06 -2.12 1.61", "Ge -3.30 2.02 -1.37", "Ge -2.13 1.19 -3.34", "Ge 1.83 -1.26 3.58", "Ge 3.24 2.06 2.05"]}, "in_the_perfect_crystal": {"nearest_atoms": "10 Ge at 2.52–2.86 Å", "host_atoms_that_moved_over_0.3_bonds": 0, "Lowdin_charge_e": 0.8, "moment_added_to_the_cell_muB": 2.0, "guest's_Hirshfeld_moment_muB": 1.75, "charge_correction_eV": 0.04, "atoms": ["Co 0.00 0.00 0.00", "Ge 1.19 -0.84 -2.06", "Ge 0.00 2.52 0.00", "Ge 1.19 -0.84 2.06", "Ge -2.38 -0.84 0.00", "Ge 1.17 1.65 -2.02", "Ge 2.33 -1.65 0.00", "Ge -1.17 -1.65 -2.02", "Ge 1.17 1.65 2.03", "Ge -2.34 1.65 0.00", "Ge -1.17 -1.65 2.02"]}}, "notes_on_the_results": {"doubts": ["Our DFT code warned of gap_may_close in HSE06 and the dielectric-dependent r²SCAN hybrid."]}, "run_times": ["r²SCAN relaxation of the host alone in the dipole's cell, with a search for lower electronic states, in our DFT code (576 atoms): 397 s on 32 vCPUs (AMD EPYC).", "a search of a defect's sites and shapes, with the learned potential PET-OMat, 2 runs (576 atoms): 202 to 274 s each on 16 vCPUs (AMD EPYC, Intel Xeon).", "r²SCAN relaxation of the defect in the dipole's cell, with a search for lower electronic states, in our DFT code, 23 runs (577 atoms): 55 to 221 s each on one H100.", "relaxations with a learned potential, and not DFT, 17 runs (577 atoms): 5 to 31 s each on one shared H100.", "r²SCAN relaxation of the host after the guest has left, in the dipole's cell, with a search for lower electronic states, in our DFT code, 2 runs (576 atoms): 30 to 37 s each on one H100.", "HSE06 single point of the defect in the dipole's cell, with a search for lower electronic states, in our DFT code, 3 runs (577 atoms): 157 to 251 s each on one H100.", "HSE06 single point of the host alone in the dipole's cell, with a search for lower electronic states, in our DFT code (576 atoms): 48 s on one H200.", "r²SCAN relaxation of carriers that the clean core traps, in the dipole's cell, with a search for lower electronic states, in our DFT code, 2 runs (576 atoms): 408 to 462 s each on 32 vCPUs (AMD EPYC).", "dielectric-dependent r²SCAN hybrid single point of the defect in the dipole's cell, with a search for lower electronic states, in our DFT code (577 atoms): 137 s on one H100.", "dielectric-dependent r²SCAN hybrid single point of the host alone in the dipole's cell, with a search for lower electronic states, in our DFT code (576 atoms): 66 s on one H200.", "r²SCAN relaxation of the host alone in the perfect supercell, with a search for lower electronic states, in our DFT code (576 atoms): 359 s on 32 vCPUs (AMD EPYC).", "r²SCAN relaxation of the defect in the perfect supercell, with a search for lower electronic states, in our DFT code, 12 runs (577 atoms): 857 to 2,758 s each on 32 vCPUs (AMD EPYC).", "r²SCAN relaxation of the defect in the perfect supercell, with a search for lower electronic states, in our DFT code, 3 runs (577 atoms): 54 to 79 s each on one H100.", "HSE06 single point of the defect in the perfect supercell, with a search for lower electronic states, in our DFT code, 2 runs (577 atoms): 77 to 142 s each on one H200.", "HSE06 single point of the host alone in the perfect supercell, with a search for lower electronic states, in our DFT code (576 atoms): 46 s on one H200.", "dielectric-dependent r²SCAN hybrid single point of the defect in the perfect supercell, with a search for lower electronic states, in our DFT code (577 atoms): 93 s on one H200.", "dielectric-dependent r²SCAN hybrid single point of the host alone in the perfect supercell, with a search for lower electronic states, in our DFT code (576 atoms): 62 s on one H200."]}